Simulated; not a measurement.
{"film": "amorphous In–Hf oxide (In:Hf = 5:1)", "defect": "one added H", "series": "Added H atoms in amorphous In–Hf oxide (In:Hf = 5:1), from site to site", "method": "Plane-wave PAW DFT in our DFT code, at the one k-point (¼, ¼, ¼) and at the film's own fixed lattice. r²SCAN found the structures, with the middle of a smooth cutoff at 330 eV in the searches and then at 540 eV. HSE06, DD-PBE0 and HISS are single points at those structures, at 510 eV. DD-PBE0 has 1/ε∞ = 0.243 of exact exchange, by the film's calculated ε∞, and HISS is a double range-separated hybrid. An even number of electrons was relaxed without spin, and then tested for a lower magnetic state in r²SCAN, but in the hybrids only at saddles with a narrow gap. \"HSE06, relaxed\" is no single point, but has each structure converged again in HSE06. At each charge DFT relaxed starting structures about the site, and for a full shell that stayed there a learned potential proposed more. The lowest form at the site was taken, which needn't be the lowest in the cell. Where hops were searched, it then settled, step by step, into any lower minimum that it reaches with its electrons kept, either over less than 0.2 eV or, if that minimum is no hop away, by a way no higher than its lowest hop. Values are for the settled form unless they say otherwise. H was searched throughout one sphere, of radius 3.5 Å about an O, so its forms lie at different places. At +1 it's a hydroxyl. At −1 it was searched as H⁻ on metal, and separately as a hydroxyl beside two electrons that metals trap within 4.2 Å of the H, and a level takes the lower of those in each method unless it says otherwise. That second search mostly began by drawing two metals together as the O between them made way, or by making room for a lone pair on any Sn, Sb or Ge. It had no learned potential, hops or settling, so how fast its form arises is unknown, and charge 0 wasn't started from it. A hop moves an O or H by over 1.5 Å to another site, or changes what an H is bonded to. It keeps any trapped electrons at every minimum and saddle on its way, and in r²SCAN has a barrier back of at least 0.15 eV. Its barrier is r²SCAN's highest saddle over the start, with no zero-point energy or correction for images. Where it has several, those within 0.1 eV of that one were tested too, and some lower ones, as where its prefactor is large. Its rate adds the waiting time over any of them that lengthens the wait by a quarter or more in some method. An untested one may still be the slowest. A rate is along that one way, and counts no time in any minimum but the start. A hop's end may fall further. A single hop may be undone, so these aren't the activation energies of diffusion. Climbing-image nudged elastic bands (NEBs) ran towards the likeliest neighbouring minima. A saddle was sought at each hump, and any that converged was relaxed down both sides, until saddles, or NEBs with no hump, joined the two ends, or a few rounds had run. The lowest hops found are given, with each sort of end in turn. Rates are from harmonic transition-state theory with quantum modes and no thermal expansion, times Skodje and Truhlar's tunnelling factor for a parabolic barrier. A prefactor is one saddle's rate divided by exp(−barrier/kT), so it includes the zero-point energy, which the barrier leaves out. Every method's rate has r²SCAN's prefactor, in which any other mode within 15 cm⁻¹ of zero counts as 15. The modes are the whole cell's, at the lower cutoff. Structures and charges are r²SCAN's. A metal counts as bonded to O and to H within 2.65 and 2.45 Å for In and 2.75 and 2.45 Å for Hf. A bond to O is broken or made if it passes that by 0.15 Å on both sides. Coordinates are in Å from the O, the vacant site, the H or the middle of two H.", "film's_making": "The film is modelled by 6 cubic and periodic cells of 155 atoms, with no surface and no hydrogen of their own. They're fully oxidised (In at +3, Hf at +4), so no cation dopes them, and they have no carriers. A learned potential cooled each from a melt, at 30 K/ps from 1,900 to 700 K, at no pressure. Its cations began mixed at random, and cells so small can't show whether they would separate. 5 more of this film's cells were dropped for beginning to crystallise. r²SCAN relaxed the cells to zero pressure, though a cube keeps a shear stress, mostly of 1 to 2 GPa, and aged them: it put a vacancy (neutral, and +2) or a proton at each O, or a hydride beside each metal atom, relaxed, undid that and relaxed again, and kept forms that were over 0.04 eV lower with no O–O or metal–metal bond. A wider search can still find lower ones. A sputtered or ALD film isn't made so, and its structure may differ.", "known_errors": "A random sample of defects was repeated, across some tens of amorphous oxides of In or Sn with various other cations. At the same structures, 55 r²SCAN barriers differed in VASP by 0.04 eV (root mean square; 5% of their mean). Against the RPA at the same structures, 227 barriers differed by 14% of their mean in r²SCAN, 8% in HSE06, 7% in DD-PBE0 and 18% in HISS (root mean squares). On average r²SCAN's were 7% lower, and HISS's 7% higher. The following tests are of the same methods in amorphous In–Ga–Zn oxides, and not in this film. At 34 sites r²SCAN's search was repeated with twice the effort and another seed. Of their 50 lowest barriers, 37 stayed within 0.05 eV. The rest moved by a median of 24%, and three several-fold, mostly as the defect began in another form. At the full cutoff and with opposite finite differences, 12 hops' r²SCAN prefactors moved by 0.08 of a decade (root mean square; 20%), but the harmonic approximation itself wasn't tested. Converged again in cells eight times as large, in r²SCAN at the lower cutoff, 61 barriers moved by 0.10 eV (root mean square; 12% of their mean), and most where the defect rearranges the film widely. Nine more had saddles whose filled level lay over r²SCAN's conduction edge or within 0.3 eV of it, and at least four of those ionised. Even with their electrons kept at the defect, the nine fell by 25% on average (17% in HSE06 at those structures), and two by over 75%. ", "lab_check": "Nothing that this method gives for defects in this film has been checked against measurements. Against six measured amorphous oxides with Sn or Mg, HSE06's gaps were on average 31% too narrow, and HISS's and DD-PBE0's 12 and 15% off (root mean squares). What follows is of the same method in oxides of In, Ga and Zn alone. We found no measurement of single hops in a film, or of H⁻'s, so only H⁺'s long-range diffusion was tested. For H⁺ in crystalline In₂O₃, HSE06's diffusivity at 450 °C was 6 times the measured one, within our bar of 30 times, but its activation energy was 44% (0.21 eV) too high, which misses our bar of 25%. In amorphous InGaZnO₄, HSE06's diffusivity (a geometric mean of eight cells) was off from four measured ones by a factor of 12 (from the logarithms' root mean square), within the bar of 30, being about 12 times too low at 100 °C and 19 times too high at 400. Its activation energy was 54% (0.44 eV) over the slope through those four, which misses the bar of 25%, and the other methods' were 46 to 68% over. The search was widened after the first comparison, in which HSE06 had a factor of 14 and 61%. The four are from one study, by way of a later paper's figure, of films rich in H whose ratio we took to be 1:1:1, and don't lie on one line: deuterium's slope up to 200 °C is 0.89 eV, and H's from 300 °C is 1.29. In crystalline ZnO, where we set no bar as measured slopes disagree, HSE06's diffusivity at 300 °C was about 85 times two measured ones, which traps may lower. Models of films' anneals and transistors' drift that were built on like calculations have missed their tests against measurements.", "cell": {"atoms": "In50 Hf10 O95", "side_Å": 12.62, "film's_density_g/cm³": 7.47}, "site": "cell 2, site 136, an O that was chosen at random, apart from its cell's others", "charges": [{"charge": "+1", "start": {"hydrogen_is": "a hydroxyl", "hydrogen": [{"nearest_O_Å": 0.966, "next_O_Å": 2.63, "between_those_O_Å": 3.59, "nearest_O's_metals": "In at 2.23 Å (5 O), In at 2.24 Å (6 O), In at 2.37 Å (6 O)", "Bader_charge_e": 0.55}]}, "search": "15 relaxations at neighbouring places, 28 NEBs and 32 saddles", "hops": [{"hop": "the proton moves to another O", "saddles_on_the_way": 1, "H_moves_Å": [2.87], "film's_change": {"furthest_move": "In by 0.60 Å", "move_over_0.5_Å": "1 In", "bonds_made": "1 In–O"}, "saddle": {"its_unstable_mode_moves_most": "H", "hydrogen": [{"nearest_O_Å": 1.225, "next_O_Å": 1.27, "between_those_O_Å": 2.43, "nearest_O's_metals": "In at 2.15 Å (5 O), In at 2.20 Å (6 O), Hf at 2.21 Å (7 O)", "Bader_charge_e": 0.59}], "atoms_within_3.5_Å_of_the_moving_H_xyz": "H 0.00 0.00 0.00; O 0.99 -0.66 -0.30; O -0.80 0.98 -0.11; In 1.15 1.38 -1.11; In -2.42 -0.59 -0.35; O -1.07 -2.27 -0.26; Hf 0.26 -1.79 -2.06; O -1.44 -0.70 -2.42; In 2.24 -1.64 1.13; O 1.81 2.31 0.73; O 0.98 0.35 -2.98; O -2.59 -0.72 1.87; O 0.62 -2.36 2.43", "imaginary_wavenumber_cm⁻¹": 1253}, "end": {"hydrogen_is": "a hydroxyl", "hydrogen": [{"nearest_O_Å": 0.976, "next_O_Å": 1.89, "between_those_O_Å": 2.56, "nearest_O's_metals": "In at 2.24 Å (6 O), Hf at 2.28 Å (7 O), In at 2.49 Å (6 O)", "Bader_charge_e": 0.59}]}, "end_over_the_start_eV": {"r²SCAN": 0.0, "HSE06": 0.05, "DD-PBE0": 0.04, "HISS": 0.13}, "barrier_eV": {"r²SCAN": 0.85, "HSE06": 0.93, "DD-PBE0": 0.93, "HISS": 1.09}, "barrier's_range_across_methods": {"eV": 0.23, "percent_of_their_mean": 25}, "repeats": [{"method": "Exact exchange with RPA correlation in our DFT code, on r²SCAN's orbitals, with a screening cutoff of 200 eV and at the same k-point and structures. The program warns of so coarse a mesh, but in one InGaZnO₄ cell a 2×2×2 one moved a level and two barriers by under 0.01 eV (about 1% of a barrier).", "barrier_eV": 0.98}], "zero-point_change_eV": -0.14, "rates": {"100 °C": {"prefactor_THz": 2300.0, "log10_of_the_rate_per_second": {"r²SCAN": 3.9, "HSE06": 2.8, "DD-PBE0": 2.8, "HISS": 0.7}, "range_in_decades": 3.2, "H's_rate_over_D's": 7.1}, "250 °C": {"prefactor_THz": 390.0, "log10_of_the_rate_per_second": {"r²SCAN": 6.4, "HSE06": 5.6, "DD-PBE0": 5.6, "HISS": 4.1}, "range_in_decades": 2.3, "H's_rate_over_D's": 3.5}, "400 °C": {"prefactor_THz": 180.0, "log10_of_the_rate_per_second": {"r²SCAN": 7.9, "HSE06": 7.3, "DD-PBE0": 7.3, "HISS": 6.1}, "range_in_decades": 1.7, "H's_rate_over_D's": 2.6}}}, {"hop": "the proton moves to another O", "saddles_on_the_way": 1, "at_the_highest": "H turns on its O", "H_moves_Å": [2.82], "film's_change": {"furthest_move": "O by 0.48 Å", "bonds_broken": "1 In–O", "bonds_made": "1 In–O"}, "saddle": {"its_unstable_mode_moves_most": "H", "hydrogen": [{"nearest_O_Å": 0.971, "next_O_Å": 2.46, "between_those_O_Å": 3.04, "nearest_O's_metals": "In at 2.20 Å (5 O), In at 2.32 Å (6 O), In at 2.54 Å (6 O)", "Bader_charge_e": 0.54}], "atoms_within_3.5_Å_of_the_moving_H_xyz": "H 0.00 0.00 0.00; O -0.57 0.53 0.57; In 2.22 0.75 0.09; In -2.09 -1.05 0.51; O 1.95 -1.11 1.01; In -1.96 2.03 -0.52; O -0.19 -0.78 -2.78; O -0.73 -2.15 1.85; O 1.54 2.53 -0.78; In 0.18 0.98 2.96; O -3.06 0.22 -0.82; O 1.86 1.81 1.87; O 2.64 0.32 -1.90; O -1.80 -2.75 -0.76", "imaginary_wavenumber_cm⁻¹": 232}, "end": {"hydrogen_is": "a hydroxyl", "hydrogen": [{"nearest_O_Å": 0.994, "next_O_Å": 1.75, "between_those_O_Å": 2.65, "nearest_O's_metals": "In at 2.18 Å (5 O), In at 2.28 Å (6 O), In at 2.52 Å (6 O)", "Bader_charge_e": 0.6}]}, "end_over_the_start_eV": {"r²SCAN": 0.8, "HSE06": 0.73, "DD-PBE0": 0.73, "HISS": 0.74}, "barrier_eV": {"r²SCAN": 0.98, "HSE06": 0.97, "DD-PBE0": 0.97, "HISS": 1.03}, "barrier's_range_across_methods": {"eV": 0.06, "percent_of_their_mean": 6}, "zero-point_change_eV": 0.0, "rates": {"100 °C": {"prefactor_THz": 3.0, "log10_of_the_rate_per_second": {"r²SCAN": -0.7, "HSE06": -0.6, "DD-PBE0": -0.7, "HISS": -1.4}, "range_in_decades": 0.8, "H's_rate_over_D's": 1.2}, "250 °C": {"prefactor_THz": 3.2, "log10_of_the_rate_per_second": {"r²SCAN": 3.1, "HSE06": 3.2, "DD-PBE0": 3.1, "HISS": 2.6}, "range_in_decades": 0.6, "H's_rate_over_D's": 1.2}, "400 °C": {"prefactor_THz": 3.2, "log10_of_the_rate_per_second": {"r²SCAN": 5.2, "HSE06": 5.2, "DD-PBE0": 5.2, "HISS": 4.8}, "range_in_decades": 0.4, "H's_rate_over_D's": 1.2}}}, {"hop": "the proton moves to another O", "saddles_on_the_way": 1, "H_moves_Å": [1.34], "film's_change": {"furthest_move": "O by 1.39 Å", "move_over_0.5_Å": "2 O", "bonds_broken": "2 In–O", "bonds_made": "1 In–O"}, "saddle": {"its_unstable_mode_moves_most": "H", "hydrogen": [{"nearest_O_Å": 1.228, "next_O_Å": 1.25, "between_those_O_Å": 2.43, "nearest_O's_metals": "In at 2.07 Å (6 O), In at 2.16 Å (6 O), In at 2.52 Å (6 O)", "Bader_charge_e": 0.59}], "atoms_within_3.5_Å_of_the_moving_H_xyz": "H 0.00 0.00 0.00; O 1.18 0.13 0.32; O -0.96 -0.17 -0.78; In 1.01 -0.17 -1.81; In 0.85 1.25 2.03; O 0.66 1.91 -2.02; O 1.27 -2.23 -1.27; In -2.12 1.31 -1.83; In -2.35 -1.92 -0.98; O -1.28 1.28 2.65; O 0.79 3.10 1.00; O 1.09 -0.42 3.27", "imaginary_wavenumber_cm⁻¹": 1162}, "end": {"hydrogen_is": "a hydroxyl", "hydrogen": [{"nearest_O_Å": 0.979, "next_O_Å": 1.89, "between_those_O_Å": 2.64, "nearest_O's_metals": "In at 2.13 Å (6 O), In at 2.25 Å (6 O)", "Bader_charge_e": 0.58}]}, "end_over_the_start_eV": {"r²SCAN": 0.71, "HSE06": 0.65, "DD-PBE0": 0.66, "HISS": 0.66}, "barrier_eV": {"r²SCAN": 0.99, "HSE06": 0.97, "DD-PBE0": 0.97, "HISS": 1.03}, "barrier's_range_across_methods": {"eV": 0.06, "percent_of_their_mean": 6}, "zero-point_change_eV": -0.1, "rates": {"100 °C": {"prefactor_THz": 210.0, "log10_of_the_rate_per_second": {"r²SCAN": 1.0, "HSE06": 1.3, "DD-PBE0": 1.2, "HISS": 0.4}, "range_in_decades": 0.8, "H's_rate_over_D's": 5.5}, "250 °C": {"prefactor_THz": 54.0, "log10_of_the_rate_per_second": {"r²SCAN": 4.2, "HSE06": 4.4, "DD-PBE0": 4.4, "HISS": 3.8}, "range_in_decades": 0.6, "H's_rate_over_D's": 3.3}, "400 °C": {"prefactor_THz": 27.0, "log10_of_the_rate_per_second": {"r²SCAN": 6.0, "HSE06": 6.2, "DD-PBE0": 6.2, "HISS": 5.7}, "range_in_decades": 0.5, "H's_rate_over_D's": 2.6}}}], "notes": ["At the start, relaxing in HSE06 led to another structure, with a move of 0.7 Å, so that has no value."]}, {"charge": "−1", "start": {"hydrogen_is": "H on metal", "hydrogen": [{"nearest_O_Å": 2.295, "its_metals": "In at 1.72 Å (5 O), In at 2.30 Å (5 O)", "Bader_charge_e": -0.38}]}, "search": "43 relaxations at neighbouring places, 23 NEBs and 23 saddles", "ionising": "It can give electrons to the conduction band, as it becomes a hydroxyl. In r²SCAN the lowest such way found has its top 0.67 eV over the start. That is only an upper bound, and has no rate, since the band lies well over its true edge at this k-point. That way is lower than any hop that was found at this charge, so in r²SCAN it would probably ionise first.", "hops": [{"hop": "H moves among the metals", "saddles_on_the_way": 1, "H_moves_Å": [2.8], "film's_change": {"furthest_move": "O by 1.40 Å", "move_over_0.5_Å": "11 O and 4 In", "bonds_broken": "5 In–O and 1 Hf–O", "bonds_made": "10 In–O and 2 Hf–O"}, "saddle": {"its_unstable_mode_moves_most": "H", "hydrogen": [{"nearest_O_Å": 2.272, "its_metals": "In at 1.88 Å (5 O), In at 2.22 Å (5 O)", "Bader_charge_e": -0.45}], "atoms_within_3.5_Å_of_the_moving_H_xyz": "H 0.00 0.00 0.00; In -0.98 -1.54 -0.45; In 1.08 1.60 -1.09; O -0.80 2.09 -0.37; O 2.37 -0.62 0.34; O -0.05 -2.26 1.26; O 0.58 -1.40 -2.14; In 1.28 -0.93 2.11; O -2.18 -0.35 -1.74; O 0.75 1.10 2.69; In -0.64 2.51 1.81; O 2.24 2.20 0.58; Hf -2.81 1.54 -0.68; O -2.51 1.70 1.44; In 2.67 -1.68 -1.37", "imaginary_wavenumber_cm⁻¹": 144}, "end": {"hydrogen_is": "H on metal", "hydrogen": [{"nearest_O_Å": 2.388, "its_metals": "In at 1.96 Å (5 O), In at 2.14 Å (5 O)", "Bader_charge_e": -0.49}]}, "end_over_the_start_eV": {"r²SCAN": 0.48, "HSE06": 0.54, "DD-PBE0": 0.54, "HISS": 0.57}, "barrier_eV": {"r²SCAN": 0.93, "HSE06": 0.95, "DD-PBE0": 0.95, "HISS": 0.95}, "barrier's_range_across_methods": {"eV": 0.02, "percent_of_their_mean": 2}, "repeats": [{"method": "Exact exchange with RPA correlation in our DFT code, on r²SCAN's orbitals, with a screening cutoff of 200 eV and at the same k-point and structures. The program warns of so coarse a mesh, but in one InGaZnO₄ cell a 2×2×2 one moved a level and two barriers by under 0.01 eV (about 1% of a barrier).", "barrier_eV": 0.92}], "zero-point_change_eV": -0.03, "rates": {"100 °C": {"prefactor_THz": 41.0, "log10_of_the_rate_per_second": {"r²SCAN": 1.1, "HSE06": 0.8, "DD-PBE0": 0.8, "HISS": 0.8}, "range_in_decades": 0.3, "H's_rate_over_D's": 1.4}, "250 °C": {"prefactor_THz": 36.0, "log10_of_the_rate_per_second": {"r²SCAN": 4.6, "HSE06": 4.4, "DD-PBE0": 4.4, "HISS": 4.4}, "range_in_decades": 0.2, "H's_rate_over_D's": 1.3}, "400 °C": {"prefactor_THz": 33.0, "log10_of_the_rate_per_second": {"r²SCAN": 6.6, "HSE06": 6.4, "DD-PBE0": 6.4, "HISS": 6.4}, "range_in_decades": 0.1, "H's_rate_over_D's": 1.2}}}, {"hop": "H moves among the metals", "saddles_on_the_way": 1, "H_moves_Å": [3.11], "film's_change": {"furthest_move": "O by 0.82 Å", "move_over_0.5_Å": "1 O", "bonds_made": "1 In–O"}, "saddle": {"its_unstable_mode_moves_most": "H", "hydrogen": [{"nearest_O_Å": 2.162, "its_metals": "In at 1.77 Å (4 O), In at 2.01 Å (5 O)", "Bader_charge_e": -0.43}], "atoms_within_3.5_Å_of_the_moving_H_xyz": "H 0.00 0.00 0.00; In -1.74 -0.30 0.01; In 1.72 -0.30 -0.99; O 1.69 1.18 0.64; O 0.03 -0.30 -2.30; O -1.41 0.25 2.04; In 0.54 0.68 2.39; O -1.42 -2.30 0.56; O 1.35 -2.38 -0.53; O -2.68 1.07 -1.30; In 0.65 3.14 -0.67; O -1.20 3.05 0.20; Hf 0.37 -3.17 1.07; O 1.47 -2.02 2.37", "imaginary_wavenumber_cm⁻¹": 169}, "end": {"hydrogen_is": "H on metal", "hydrogen": [{"nearest_O_Å": 2.297, "its_metals": "In at 1.94 Å (5 O), Hf at 2.13 Å (6 O)", "Bader_charge_e": -0.53}]}, "end_over_the_start_eV": {"r²SCAN": 0.62, "HSE06": 0.82, "DD-PBE0": 0.81, "HISS": 1.09}, "barrier_eV": {"r²SCAN": 1.11, "HSE06": 1.12, "DD-PBE0": 1.12, "HISS": 1.19}, "barrier's_range_across_methods": {"eV": 0.08, "percent_of_their_mean": 7}, "zero-point_change_eV": -0.02, "rates": {"100 °C": {"prefactor_THz": 140.0, "log10_of_the_rate_per_second": {"r²SCAN": -0.8, "HSE06": -0.9, "DD-PBE0": -1.0, "HISS": -1.9}, "range_in_decades": 1.0, "H's_rate_over_D's": 1.2}, "250 °C": {"prefactor_THz": 140.0, "log10_of_the_rate_per_second": {"r²SCAN": 3.5, "HSE06": 3.4, "DD-PBE0": 3.4, "HISS": 2.7}, "range_in_decades": 0.7, "H's_rate_over_D's": 1.2}, "400 °C": {"prefactor_THz": 140.0, "log10_of_the_rate_per_second": {"r²SCAN": 5.8, "HSE06": 5.8, "DD-PBE0": 5.8, "HISS": 5.3}, "range_in_decades": 0.6, "H's_rate_over_D's": 1.2}}, "notes": ["At the end, relaxing in HSE06 led to another structure, with a move of 1.2 Å, so that has no value."]}], "notes": ["The search ended while the defect was still finding lower forms, so few of this one's hops were tried.", "At the start, relaxing in HSE06 led to another structure, with a move of 0.6 Å, so that has no value."]}], "note_on_the_runs": "A run of rough relaxations has up to four, with the time of all and the steps of the longest.", "run_times": ["rough r²SCAN relaxations of a search, in our DFT code, 16 runs (156 atoms): 380 to 1,381 s each on 4 vCPUs (AMD EPYC, Intel Xeon).", "rough r²SCAN bands, with their saddles and descents, in our DFT code, 51 runs (156 atoms): 242 to 6,570 s each on 4 vCPUs (AMD EPYC, AMD EPYC 9755, Intel Xeon).", "r²SCAN saddle search and single point, in our DFT code, 6 runs (156 atoms): 265 to 592 s each on 8 vCPUs (AMD EPYC, AMD EPYC 9755, Intel Xeon).", "single points in HSE06, DD-PBE0, HISS, with the search for lower states, in our DFT code, 10 runs (156 atoms): 42 to 50 s each on one H100.", "HSE06 saddle search and single point, in our DFT code, 5 runs (156 atoms): 30 to 152 s each on one H100.", "r²SCAN relaxation and single point, in our DFT code, 5 runs (156 atoms): 294 to 771 s each on 8 vCPUs (AMD EPYC, AMD EPYC 9755, Intel Xeon).", "HSE06 relaxation and single point, in our DFT code, 5 runs (156 atoms): 22 to 29 s each on one H100.", "the whole cell's rough r²SCAN force constants, by finite differences, in our DFT code, 3 runs (156 atoms): 6,203 to 10,171 s each on 16 vCPUs (AMD EPYC 9755, Intel Xeon).", "the whole cell's rough r²SCAN force constants, by finite differences, in our DFT code, 4 runs (156 atoms): 170 to 185 s each on one H100.", "single point with r²SCAN, then the RPA, in our DFT code, 4 runs (156 atoms): 85 to 88 s each on one H100."]}